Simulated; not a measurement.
{"material": "amorphous Si₇₆Al₂₄ oxide", "family": "silicate glasses and oxynitrides", "design": {"base": "Si", "second": "Al", "second_percent": 24, "third": null, "third_percent": 0, "fourth": null, "fourth_percent": 0, "nitrogen": 0}, "nominal_atomic_percent": {"Al": 8.33, "O": 65.28, "Si": 26.39}, "method": "One cell of this glass, which learned potentials quenched from the melt and DFT then relaxed. One cell's values scatter about the glass's. Springs kept the hot anions from pairing. So fast a quench leaves more disorder than a real glass has, and the composition may really crystallise or unmix. VASP then calculated the cells in r²SCAN+rVV10 at one k-point, without spin. A learned potential proposes how the ions follow a strain or a field, and directions in which it slides are pinned. That can leave one cell's modulus a fifth too high. The moduli are Voigt's averages, an upper bound. Neighbours are counted within 1.32 times the cation's usual distance to its three nearest anions, and their means are over the cations. The mean bond length averages each kind of bond's median. The formation energy is from the elements' crystals and molecules, with no correction. The electrons' responses are plain r²SCAN's. The spectrum is of independent electrons on a finer mesh, with the empty bands raised by HSE06's shift. Tauc's line is fitted where α is 30,000 to 200,000 per cm, and no gap is given where it ends well below the cells' lowest transitions. The index is at 633 nm, from ε∞ in a finite field, with that spectrum's dispersion.", "check_against_measurements": {"summary": "Against measurements on dense films and bulk glasses of oxides and oxynitrides, this method's mean error, and its root-mean-square error in a change, were: density 1% low and 5% (45 cases); Young's modulus 18% low and 21% (29 cases); index 1% high and 3% (34 cases); dielectric constant κ 3% low and 37% (76 cases); Tauc gap 13% low and 23% (31 cases, and 1 with no value). Over amorphous materials of all sorts, they were 1% high and 2% for 50 bond lengths, and 1% high and 13% for 53 coordination numbers. No formation energy or thermal conductivity was compared.", "properties": {"density": {"bar": "met", "least_change_taken_as_resolved": "12%"}, "Young's modulus": {"bar": "missed, with an error in a change of 21% (23% among films), against a bar of 11% and 64% for predicting no change", "least_change_taken_as_resolved": "26%"}, "refractive index": {"bar": "missed, with an error in a change of 4.1% among films, against a bar of 3.5% and 19% for predicting no change", "least_change_taken_as_resolved": "7%"}, "dielectric constant κ": {"bar": "missed, with an error in a change of 37% (45% among films), against a bar of 15% and 90% for predicting no change", "least_change_taken_as_resolved": "57%"}, "Tauc gap": {"bar": "missed, with an error in a change of 23%, against a bar of 9% and 39% for predicting no change", "least_change_taken_as_resolved": "26%"}, "mean bond length": {"bar": "missed, with an error in a change of 2.7% among films, against a bar of 2% and 22% for predicting no change", "least_change_taken_as_resolved": "4%"}, "mean coordination number": {"bar": "missed, with an error in a change of 13% (15% among films), against a bar of 10% and 69% for predicting no change", "least_change_taken_as_resolved": "17%"}}}, "atoms_in_the_cell": {"Al": 8, "O": 64, "Si": 26}, "density_g_per_cm3": 2.234, "youngs_modulus_gpa": 65.148, "mean_coordination": 4.0, "mean_bond_length_angstrom": 1.645, "formation_energy_ev_per_atom": -2.959, "static_dielectric_constant": 4.211, "refractive_index": 1.477, "tauc_gap_ev": 6.508, "bulk_modulus_gpa": 40.057, "shear_modulus_gpa": 26.506, "electronic_dielectric_constant": 2.157, "hse06_gap_between_levels_at_gamma_ev": 6.005, "failures": [], "structure_from_the_learned_potential": {"cubic_cell_side_angstrom": 11.403, "positions_angstrom": {"Al": [[0.099, 5.817, 1.03], [7.27, 0.332, 8.901], [7.759, 9.834, 4.823], [5.604, 10.332, 2.939], [2.249, 9.3, 4.549], [2.772, 0.498, 3.815], [10.704, 5.237, 8.04], [11.213, 3.07, 10.958]], "O": [[11.092, 11.174, 6.939], [6.358, 4.438, 5.467], [4.007, 10.284, 9.785], [0.936, 5.103, 7.574], [3.527, 1.448, 9.964], [5.702, 5.673, 10.966], [6.457, 10.994, 4.466], [10.556, 1.174, 1.902], [0.716, 6.825, 11.191], [9.258, 3.061, 11.302], [9.866, 9.702, 8.648], [5.105, 8.685, 3.012], [1.834, 10.949, 5.194], [7.61, 8.628, 3.628], [0.64, 10.656, 1.298], [9.124, 5.127, 4.056], [3.063, 11.216, 0.67], [7.84, 1.115, 0.926], [6.739, 7.404, 1.298], [2.741, 7.887, 9.789], [1.193, 5.815, 4.947], [9.749, 4.985, 6.634], [2.935, 6.504, 6.836], [10.346, 7.112, 5.054], [1.409, 1.748, 6.361], [3.508, 8.76, 5.571], [2.585, 10.203, 3.0], [8.594, 0.414, 7.855], [4.519, 0.287, 3.354], [0.624, 9.314, 10.175], [10.103, 10.949, 11.051], [2.709, 3.995, 5.887], [3.738, 2.393, 7.608], [5.119, 3.558, 9.562], [8.448, 3.344, 2.341], [5.871, 1.228, 8.69], [6.03, 2.37, 3.691], [4.515, 8.372, 7.993], [0.981, 8.311, 4.091], [1.58, 1.545, 3.111], [0.375, 1.473, 11.005], [8.401, 2.779, 4.877], [7.403, 10.83, 10.343], [7.85, 6.614, 5.781], [7.673, 4.393, 9.627], [5.398, 0.6, 0.036], [6.693, 3.392, 0.365], [9.859, 6.54, 8.884], [11.383, 6.363, 2.633], [7.572, 7.255, 10.148], [6.155, 1.73, 5.946], [10.467, 3.994, 9.448], [2.259, 8.674, 0.81], [5.345, 6.878, 6.047], [0.356, 4.188, 0.664], [10.773, 3.101, 3.598], [8.867, 9.936, 6.094], [9.74, 8.375, 10.913], [6.267, 6.347, 3.644], [5.222, 8.219, 10.626], [10.989, 0.732, 4.559], [3.708, 1.551, 5.104], [9.41, 5.721, 11.252], [6.645, 10.352, 1.57]], "Si": [[11.381, 1.637, 3.247], [2.883, 2.452, 6.265], [1.543, 8.129, 10.839], [10.435, 9.629, 10.165], [1.908, 5.361, 6.326], [3.987, 0.147, 10.803], [9.6, 10.656, 7.35], [2.144, 10.139, 1.435], [6.309, 7.172, 11.162], [9.242, 3.575, 3.731], [6.8, 2.948, 5.046], [6.236, 4.252, 10.468], [6.428, 7.764, 2.862], [6.845, 11.353, 0.363], [0.275, 6.886, 4.128], [11.135, 0.376, 0.592], [4.585, 2.149, 8.941], [4.126, 8.678, 9.528], [9.165, 7.055, 10.223], [9.121, 4.39, 10.315], [0.593, 0.451, 5.804], [4.04, 7.649, 6.598], [5.402, 1.109, 4.568], [8.003, 2.686, 0.981], [9.295, 5.957, 5.454], [6.435, 6.052, 5.23]]}}, "structure_relaxed_by_dft": {"cubic_cell_side_angstrom": 11.356, "positions_angstrom": {"Al": [[11.341, 5.788, 0.986], [7.271, 0.356, 8.884], [7.726, 9.779, 4.817], [5.563, 10.247, 2.927], [2.254, 9.271, 4.523], [2.776, 0.509, 3.763], [10.673, 5.188, 8.013], [11.186, 3.031, 10.907]], "O": [[11.072, 11.146, 6.914], [6.35, 4.39, 5.492], [3.965, 10.25, 9.715], [0.94, 5.035, 7.519], [3.508, 1.464, 9.916], [5.668, 5.666, 10.924], [6.409, 10.911, 4.46], [10.506, 1.204, 1.891], [0.678, 6.773, 11.117], [9.223, 3.027, 11.255], [9.835, 9.655, 8.611], [5.07, 8.597, 3.0], [1.831, 10.921, 5.147], [7.575, 8.566, 3.638], [0.594, 10.58, 1.337], [9.044, 5.13, 4.058], [2.986, 11.168, 0.633], [7.796, 1.092, 0.945], [6.741, 7.357, 1.298], [2.738, 7.832, 9.748], [1.125, 5.743, 4.881], [9.702, 4.971, 6.615], [2.838, 6.549, 6.76], [10.286, 7.119, 5.04], [1.416, 1.78, 6.311], [3.535, 8.786, 5.546], [2.596, 10.156, 2.977], [8.61, 0.464, 7.863], [4.515, 0.287, 3.302], [0.63, 9.281, 10.141], [10.05, 10.925, 11.004], [2.751, 4.015, 5.826], [3.743, 2.387, 7.553], [5.096, 3.571, 9.506], [8.425, 3.34, 2.336], [5.868, 1.239, 8.674], [6.048, 2.35, 3.676], [4.513, 8.322, 7.957], [1.006, 8.257, 4.071], [1.586, 1.558, 3.065], [0.417, 1.442, 10.963], [8.407, 2.75, 4.875], [7.368, 10.768, 10.3], [7.793, 6.605, 5.802], [7.655, 4.402, 9.598], [5.353, 0.569, 0.059], [6.664, 3.372, 0.359], [9.847, 6.49, 8.876], [11.249, 6.375, 2.583], [7.553, 7.224, 10.107], [6.149, 1.682, 5.933], [10.44, 3.958, 9.413], [2.236, 8.607, 0.816], [5.274, 6.802, 6.013], [0.314, 4.157, 0.68], [10.755, 3.144, 3.587], [8.817, 9.925, 6.092], [9.701, 8.354, 10.895], [6.258, 6.269, 3.636], [5.213, 8.22, 10.594], [10.948, 0.764, 4.53], [3.708, 1.547, 5.058], [9.407, 5.701, 11.248], [6.621, 10.267, 1.574]], "Si": [[11.346, 1.677, 3.223], [2.897, 2.468, 6.21], [1.529, 8.069, 10.79], [10.394, 9.602, 10.131], [1.881, 5.343, 6.256], [3.946, 0.15, 10.747], [9.58, 10.638, 7.334], [2.11, 10.078, 1.428], [6.288, 7.155, 11.12], [9.212, 3.582, 3.727], [6.803, 2.908, 5.05], [6.211, 4.249, 10.426], [6.41, 7.69, 2.861], [6.807, 11.281, 0.372], [0.241, 6.859, 4.081], [11.089, 0.373, 0.603], [4.573, 2.158, 8.896], [4.11, 8.645, 9.486], [9.143, 7.033, 10.199], [9.101, 4.37, 10.287], [0.603, 0.474, 5.769], [4.009, 7.633, 6.557], [5.394, 1.088, 4.537], [7.97, 2.662, 0.988], [9.242, 5.961, 5.452], [6.401, 5.998, 5.23]]}}, "run_times": ["melt and quench on the learned potential PET-MAD-S 1.6, 6 runs (98 atoms): 2,923 to 3,448 s each on 4 vCPUs (Intel Xeon).", "r²SCAN+rVV10 relaxation in VASP, 6 runs (98 atoms): 267 to 419 s each on 16 vCPUs (AMD EPYC, Intel Xeon).", "r²SCAN response to a field in VASP, 4 runs (98 atoms): 733 to 1,367 s each on 16 vCPUs (AMD EPYC, Intel Xeon).", "r²SCAN+rVV10 force constants in VASP, 4 runs (98 atoms): 367 to 685 s each on 16 vCPUs (AMD EPYC, Intel Xeon).", "r²SCAN+rVV10 elastic constants in VASP, 6 runs (98 atoms): 720 to 1,055 s each on 16 vCPUs (AMD EPYC, Intel Xeon).", "HSE06 levels in VASP, 4 runs (98 atoms): 103 to 165 s each on 16 vCPUs (AMD EPYC, Intel Xeon).", "r²SCAN optical spectrum in VASP, 4 runs (98 atoms): 388 to 696 s each on 16 vCPUs (AMD EPYC, Intel Xeon).", "r²SCAN response to a field in VASP (again, by damped steps, as the Born charges had missed their sum rule), 3 runs (98 atoms): 892 to 2,773 s each on 16 vCPUs (AMD EPYC, Intel Xeon)."]}